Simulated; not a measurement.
{"formula": "NiPdCuGa", "space_group": "I-4m2", "property": "Bader charges", "method": {"name": "r²SCAN, with Bader's analysis of the density", "program": "our DFT code", "known_error": "In our tests on over 100 crystals, our DFT code's and VASP's mean charges of an element differed by 0.01 e in the median, and by about 0.3 e at most, in perchlorates, where our DFT code's match a calculation with all the electrons."}, "notes": ["A Bader charge is not an oxidation state: in a salt it's usually smaller, and in an alloy it also counts how the atoms share the space.", "Our own script averages the atoms' charges, and gives any maximum of the density on a bond between two like atoms of a non-metal or metalloid to those atoms.", "Electrons between the atoms, as in an electride, count as an atom's unless the density has a maximum there."], "structure": {"cell": {"a": 3.852, "c": 6.781}, "sites": [["Ni", "2a", 0, 0, 0], ["Pd", "2b", 0, 0, 0.5], ["Cu", "2c", 0, 0.5, 0.25], ["Ga", "2d", 0, 0.5, 0.75]], "relaxed_in": "r²SCAN", "starting_structure": "a calculated one from the Alexandria database"}, "values": {"mean_charges_e": {"Ni": -0.07, "Pd": -0.54, "Cu": 0.1, "Ga": 0.5}, "mean_basin_volumes_Å3": {"Ni": 11.8, "Pd": 15.8, "Cu": 11.1, "Ga": 11.7}}, "ground_state": {"method": "r²SCAN", "program": "our DFT code", "energy_above_hull_meV_per_atom": 39, "magnetic_order": "none"}, "run_times": {"this_property": ["Our DFT code, r²SCAN single point with Bader charges (4 atoms, 4,500 k-points): 43 s on 4 vCPUs (AMD EPYC)."]}}